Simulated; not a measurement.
{"material": "amorphous Dy₀.₉Al₀.₁O₀.₉₁N₀.₃₉ on GaN", "family": "amorphous insulators on GaN and silicon carbide", "design": {"channel": "GaN", "host": "Dy", "guest": "Al", "share": 0.1, "nitrogen": 0.3}, "what": "one periodic stack of amorphous Dy₀.₉Al₀.₁O₀.₉₁N₀.₃₉ and GaN(0001), with two interfaces", "formula": "Al5Dy42Ga120H18N141O48", "method": "Quenched from the melt with the learned potential PET-MAD, and partly relaxed in r²SCAN (our DFT code) with the channel's inner planes held. The barriers use this stack's line-up, HSE06 edges for the channel, and dielectric-dependent PBE0 edges for the vibrating glass. The channel is two mirrored halves, whose backs are capped with hydrogen and face each other across a gap.", "check_against_measurements": {"summary": "Barriers for holes were compared with 18 photoemission values from three groups, mostly of simple oxides on GaN. A change of insulator within one group's values was 0.63 eV off, against 1.03 eV for predicting no change, but among the metal oxides alone it was hardly better than predicting no change. Barriers for electrons failed the same check (1.6 eV off, no better than no change), and oxynitrides, the interface's own dipole and the other properties are unchecked.", "properties": {"barrier for holes": {"bar": "missed, with an error in a change of 0.63 eV, where 0.5 was allowed and predicting no change gives 1.03", "least_change_taken_as_resolved": "0.65 eV"}}, "failed": {"barrier for electrons": "an error in a change of 1.63 eV, against a bar of 0.50 and 1.60 for predicting no change"}}, "known_limit": "Against 12 measured cases on GaN and SiC, ten of this method's conduction edges were within about 0.8 eV, as often high as low. MgO's was about 3 eV too low, and that of an oxide of Al and Ti 1.5 eV too high. So a change in the barrier for electrons between insulators was no better than predicting none. Where our DFT code holds a lanthanide's 4f shell in the core, it uses pslibrary's PAW files with an added f projector. That projector was set by agreement with VASP, so a repeat in VASP isn't wholly independent.", "caveats": ["The learned potential treated Dy as Y. DFT has Dy with its 4f shell in the core, so the edges leave out any 4f levels.", "By our own rule, a cell is partly crystallised if its cations' strongest Bragg peak is over half a perfect crystal's. Glassy ones have 0.15 to 0.4 of it, and some lie between.", "The hybrid's gaps of these glasses can miss those of real films by about 2 eV either way. Silica's is 9.9 eV against a measured 8.9 (Afanas'ev and Stesmans, 2000), and MgO's barriers on GaN are 2.3 eV for holes and 0.1 for electrons, against a measured 1.2 and 2.8 (Supardan and colleagues, 2019)."], "quench_ps": 13.8, "partly_crystallised": false, "strongest_bragg_peak_of_the_cations": 0.253, "barriers_ev": {"electrons": 1.22, "holes": -0.882}, "r2scan_gap_at_one_k_point_ev": 0.948, "largest_force_left_ev_angstrom": 0.018, "structure_from_learned_potential": {"lattice_angstrom": [[9.567, 5.524, 0.0], [-9.567, 5.524, 0.0], [0.0, 0.0, 48.159]], "sites_fractional": [["Ga", 0.0017, 0.4977, 0.585], ["Ga", 0.1636, 0.8259, 0.5839], ["Ga", 0.0043, 0.9994, 0.5763], ["Ga", 0.158, 0.3257, 0.5837], ["Ga", 0.3405, 0.6668, 0.5829], ["Ga", 0.35, 0.1608, 0.5834], ["Ga", 0.4822, 0.4806, 0.5844], ["Ga", 0.6711, 0.8372, 0.5826], ["Ga", 0.4954, 0.0143, 0.5833], ["Ga", 0.6609, 0.3221, 0.5754], ["Ga", 0.8152, 0.649, 0.5881], ["Ga", 0.828, 0.1637, 0.5827], ["N", 0.1686, 0.6632, 0.57], ["N", 0.3216, 0.9876, 0.5674], ["N", 0.1766, 0.1647, 0.5707], ["N", 0.325, 0.4922, 0.5695], ["N", 0.5045, 0.8438, 0.571], ["N", 0.4988, 0.3313, 0.5669], ["N", 0.6557, 0.6583, 0.5716], ["N", 0.8379, 0.002, 0.5688], ["N", 0.6661, 0.1606, 0.5664], ["N", 0.8307, 0.4959, 0.5702], ["N", 0.9893, 0.8218, 0.5723], ["N", 0.9947, 0.3292, 0.5693], ["Ga", 0.1674, 0.6662, 0.5294], ["Ga", 0.332, 0.9983, 0.528], ["Ga", 0.1703, 0.1688, 0.5287], ["Ga", 0.3325, 0.4992, 0.529], ["Ga", 0.5002, 0.8353, 0.5295], ["Ga", 0.4987, 0.3338, 0.5271], ["Ga", 0.6651, 0.6647, 0.5301], ["Ga", 0.8324, 0.0005, 0.5279], ["Ga", 0.6665, 0.1645, 0.5268], ["Ga", 0.835, 0.5013, 0.5289], ["Ga", 0.9989, 0.8297, 0.5291], ["Ga", 0.9994, 0.3335, 0.5291], ["N", 0.0, 0.5, 0.5154], ["N", 0.1667, 0.8333, 0.5154], ["N", 0.0, 0.0, 0.5154], ["N", 0.1667, 0.3333, 0.5154], ["N", 0.3333, 0.6667, 0.5154], ["N", 0.3333, 0.1667, 0.5154], ["N", 0.5, 0.5, 0.5154], ["N", 0.6667, 0.8333, 0.5154], ["N", 0.5, 0.0, 0.5154], ["N", 0.6667, 0.3333, 0.5154], ["N", 0.8333, 0.6667, 0.5154], ["N", 0.8333, 0.1667, 0.5154], ["Ga", 0.0, 0.5, 0.4747], ["Ga", 0.1667, 0.8333, 0.4747], ["Ga", 0.0, 0.0, 0.4747], ["Ga", 0.1667, 0.3333, 0.4747], ["Ga", 0.3333, 0.6667, 0.4747], ["Ga", 0.3333, 0.1667, 0.4747], ["Ga", 0.5, 0.5, 0.4747], ["Ga", 0.6667, 0.8333, 0.4747], ["Ga", 0.5, 0.0, 0.4747], ["Ga", 0.6667, 0.3333, 0.4747], ["Ga", 0.8333, 0.6667, 0.4747], ["Ga", 0.8333, 0.1667, 0.4747], ["N", 0.1667, 0.6667, 0.4614], ["N", 0.3333, 1.0, 0.4614], ["N", 0.1667, 0.1667, 0.4614], ["N", 0.3333, 0.5, 0.4614], ["N", 0.5, 0.8333, 0.4614], ["N", 0.5, 0.3333, 0.4614], ["N", 0.6667, 0.6667, 0.4614], ["N", 0.8333, 1.0, 0.4614], ["N", 0.6667, 0.1667, 0.4614], ["N", 0.8333, 0.5, 0.4614], ["N", 0.0, 0.8333, 0.4614], ["N", 1.0, 0.3333, 0.4614], ["Ga", 0.1667, 0.6667, 0.4208], ["Ga", 0.3333, 1.0, 0.4208], ["Ga", 0.1667, 0.1667, 0.4208], ["Ga", 0.3333, 0.5, 0.4208], ["Ga", 0.5, 0.8333, 0.4208], ["Ga", 0.5, 0.3333, 0.4208], ["Ga", 0.6667, 0.6667, 0.4208], ["Ga", 0.8333, 1.0, 0.4208], ["Ga", 0.6667, 0.1667, 0.4208], ["Ga", 0.8333, 0.5, 0.4208], ["Ga", 0.0, 0.8333, 0.4208], ["Ga", 1.0, 0.3333, 0.4208], ["N", 0.0, 0.5, 0.4075], ["N", 0.1667, 0.8333, 0.4075], ["N", 0.0, 0.0, 0.4075], ["N", 0.1667, 0.3333, 0.4075], ["N", 0.3333, 0.6667, 0.4075], ["N", 0.3333, 0.1667, 0.4075], ["N", 0.5, 0.5, 0.4075], ["N", 0.6667, 0.8333, 0.4075], ["N", 0.5, 0.0, 0.4075], ["N", 0.6667, 0.3333, 0.4075], ["N", 0.8333, 0.6667, 0.4075], ["N", 0.8333, 0.1667, 0.4075], ["Ga", 0.0, 0.5, 0.3669], ["Ga", 0.1667, 0.8333, 0.3669], ["Ga", 0.0, 0.0, 0.3669], ["Ga", 0.1667, 0.3333, 0.3669], ["Ga", 0.3333, 0.6667, 0.3669], ["Ga", 0.3333, 0.1667, 0.3669], ["Ga", 0.5, 0.5, 0.3669], ["Ga", 0.6667, 0.8333, 0.3669], ["Ga", 0.5, 0.0, 0.3669], ["Ga", 0.6667, 0.3333, 0.3669], ["Ga", 0.8333, 0.6667, 0.3669], ["Ga", 0.8333, 0.1667, 0.3669], ["N", 0.1667, 0.6667, 0.3536], ["N", 0.3333, 1.0, 0.3536], ["N", 0.1667, 0.1667, 0.3536], ["N", 0.3333, 0.5, 0.3536], ["N", 0.5, 0.8333, 0.3536], ["N", 0.5, 0.3333, 0.3536], ["N", 0.6667, 0.6667, 0.3536], ["N", 0.8333, 1.0, 0.3536], ["N", 0.6667, 0.1667, 0.3536], ["N", 0.8333, 0.5, 0.3536], ["N", 0.0, 0.8333, 0.3536], ["N", 1.0, 0.3333, 0.3536], ["H", 0.3333, 1.0, 0.3324], ["H", 0.1667, 0.1667, 0.3324], ["H", 0.3333, 0.5, 0.3324], ["H", 0.5, 0.8333, 0.3324], ["H", 0.6667, 0.6667, 0.3324], ["H", 0.6667, 0.1667, 0.3324], ["H", 0.8333, 0.5, 0.3324], ["H", 0.0, 0.8333, 0.3324], ["H", 1.0, 0.3333, 0.3324], ["Ga", 0.0015, 0.5016, 0.0005], ["Ga", 0.1714, 0.8407, 0.9984], ["Ga", 0.998, 0.0042, 0.9956], ["Ga", 0.1607, 0.332, 0.9996], ["Ga", 0.3391, 0.6668, 0.9953], ["Ga", 0.3343, 0.1816, 0.9954], ["Ga", 0.498, 0.5005, 0.0078], ["Ga", 0.669, 0.8391, 0.9989], ["Ga", 0.496, 0.0032, 0.0082], ["Ga", 0.665, 0.3385, 0.0017], ["Ga", 0.837, 0.6688, 0.0075], ["Ga", 0.8263, 0.172, 0.9973], ["N", 0.1714, 0.6712, 0.0115], ["N", 0.3317, 0.0101, 0.0129], ["N", 0.1641, 0.1665, 0.0125], ["N", 0.3311, 0.5008, 0.0135], ["N", 0.4995, 0.8349, 0.0129], ["N", 0.4993, 0.3354, 0.0148], ["N", 0.6678, 0.6698, 0.0131], ["N", 0.833, 0.0062, 0.0121], ["N", 0.6635, 0.1712, 0.0146], ["N", 0.8355, 0.5023, 0.015], ["N", 0.0023, 0.8384, 0.0124], ["N", 0.9951, 0.3335, 0.0135], ["Ga", 0.1679, 0.6675, 0.0527], ["Ga", 0.331, 0.0017, 0.0542], ["Ga", 0.1663, 0.1664, 0.0527], ["Ga", 0.3301, 0.4997, 0.0545], ["Ga", 0.4994, 0.8311, 0.0542], ["Ga", 0.4988, 0.3307, 0.0551], ["Ga", 0.667, 0.6686, 0.0556], ["Ga", 0.8349, 0.0022, 0.0527], ["Ga", 0.669, 0.1683, 0.0551], ["Ga", 0.8344, 0.4989, 0.0554], ["Ga", 0.0031, 0.8373, 0.0541], ["Ga", 0.9992, 0.3326, 0.0537], ["N", 0.0, 0.5, 0.0672], ["N", 0.1667, 0.8333, 0.0672], ["N", 0.0, 0.0, 0.0672], ["N", 0.1667, 0.3333, 0.0672], ["N", 0.3333, 0.6667, 0.0672], ["N", 0.3333, 0.1667, 0.0672], ["N", 0.5, 0.5, 0.0672], ["N", 0.6667, 0.8333, 0.0672], ["N", 0.5, 0.0, 0.0672], ["N", 0.6667, 0.3333, 0.0672], ["N", 0.8333, 0.6667, 0.0672], ["N", 0.8333, 0.1667, 0.0672], ["Ga", 0.0, 0.5, 0.1079], ["Ga", 0.1667, 0.8333, 0.1079], ["Ga", 0.0, 0.0, 0.1079], ["Ga", 0.1667, 0.3333, 0.1079], ["Ga", 0.3333, 0.6667, 0.1079], ["Ga", 0.3333, 0.1667, 0.1079], ["Ga", 0.5, 0.5, 0.1079], ["Ga", 0.6667, 0.8333, 0.1079], ["Ga", 0.5, 0.0, 0.1079], ["Ga", 0.6667, 0.3333, 0.1079], ["Ga", 0.8333, 0.6667, 0.1079], ["Ga", 0.8333, 0.1667, 0.1079], ["N", 0.1667, 0.6667, 0.1212], ["N", 0.3333, 1.0, 0.1212], ["N", 0.1667, 0.1667, 0.1212], ["N", 0.3333, 0.5, 0.1212], ["N", 0.5, 0.8333, 0.1212], ["N", 0.5, 0.3333, 0.1212], ["N", 0.6667, 0.6667, 0.1212], ["N", 0.8333, 1.0, 0.1212], ["N", 0.6667, 0.1667, 0.1212], ["N", 0.8333, 0.5, 0.1212], ["N", 0.0, 0.8333, 0.1212], ["N", 1.0, 0.3333, 0.1212], ["Ga", 0.1667, 0.6667, 0.1618], ["Ga", 0.3333, 1.0, 0.1618], ["Ga", 0.1667, 0.1667, 0.1618], ["Ga", 0.3333, 0.5, 0.1618], ["Ga", 0.5, 0.8333, 0.1618], ["Ga", 0.5, 0.3333, 0.1618], ["Ga", 0.6667, 0.6667, 0.1618], ["Ga", 0.8333, 1.0, 0.1618], ["Ga", 0.6667, 0.1667, 0.1618], ["Ga", 0.8333, 0.5, 0.1618], ["Ga", 0.0, 0.8333, 0.1618], ["Ga", 1.0, 0.3333, 0.1618], ["N", 0.0, 0.5, 0.1751], ["N", 0.1667, 0.8333, 0.1751], ["N", 0.0, 0.0, 0.1751], ["N", 0.1667, 0.3333, 0.1751], ["N", 0.3333, 0.6667, 0.1751], ["N", 0.3333, 0.1667, 0.1751], ["N", 0.5, 0.5, 0.1751], ["N", 0.6667, 0.8333, 0.1751], ["N", 0.5, 0.0, 0.1751], ["N", 0.6667, 0.3333, 0.1751], ["N", 0.8333, 0.6667, 0.1751], ["N", 0.8333, 0.1667, 0.1751], ["Ga", 0.0, 0.5, 0.2157], ["Ga", 0.1667, 0.8333, 0.2157], ["Ga", 0.0, 0.0, 0.2157], ["Ga", 0.1667, 0.3333, 0.2157], ["Ga", 0.3333, 0.6667, 0.2157], ["Ga", 0.3333, 0.1667, 0.2157], ["Ga", 0.5, 0.5, 0.2157], ["Ga", 0.6667, 0.8333, 0.2157], ["Ga", 0.5, 0.0, 0.2157], ["Ga", 0.6667, 0.3333, 0.2157], ["Ga", 0.8333, 0.6667, 0.2157], ["Ga", 0.8333, 0.1667, 0.2157], ["N", 0.1667, 0.6667, 0.229], ["N", 0.3333, 1.0, 0.229], ["N", 0.1667, 0.1667, 0.229], ["N", 0.3333, 0.5, 0.229], ["N", 0.5, 0.8333, 0.229], ["N", 0.5, 0.3333, 0.229], ["N", 0.6667, 0.6667, 0.229], ["N", 0.8333, 1.0, 0.229], ["N", 0.6667, 0.1667, 0.229], ["N", 0.8333, 0.5, 0.229], ["N", 0.0, 0.8333, 0.229], ["N", 1.0, 0.3333, 0.229], ["H", 0.3333, 1.0, 0.2502], ["H", 0.1667, 0.1667, 0.2502], ["H", 0.3333, 0.5, 0.2502], ["H", 0.5, 0.8333, 0.2502], ["H", 0.6667, 0.6667, 0.2502], ["H", 0.6667, 0.1667, 0.2502], ["H", 0.8333, 0.5, 0.2502], ["H", 0.0, 0.8333, 0.2502], ["H", 1.0, 0.3333, 0.2502], ["Dy", 0.7634, 0.2047, 0.8875], ["Dy", 0.093, 0.0651, 0.775], ["O", 0.6633, 0.8291, 0.9614], ["Dy", 0.7727, 0.3399, 0.7088], ["N", 0.3245, 0.1975, 0.7611], ["Dy", 0.4222, 0.4418, 0.8661], ["O", 0.1709, 0.8341, 0.6224], ["N", 0.6376, 0.987, 0.8575], ["Dy", 0.4144, 0.9075, 0.7092], ["Dy", 0.9618, 0.0637, 0.7015], ["O", 0.9655, 0.3326, 0.7167], ["N", 0.4298, 0.8974, 0.6637], ["O", 0.4241, 0.4256, 0.805], ["O", 0.1018, 0.2726, 0.6198], ["O", 0.4716, 0.4458, 0.7135], ["O", 0.8208, 0.561, 0.7153], ["Dy", 0.9729, 0.176, 0.9377], ["O", 0.4205, 0.2315, 0.6671], ["O", 0.8379, 0.6091, 0.8065], ["O", 0.2768, 0.4945, 0.8964], ["Al", 0.1289, 0.3294, 0.8882], ["O", 0.0444, 0.2198, 0.7968], ["O", 0.057, 0.7307, 0.7577], ["N", 0.6572, 0.6461, 0.7589], ["Dy", 0.4936, 0.8406, 0.8268], ["O", 0.1622, 0.611, 0.8091], ["O", 0.0253, 0.6842, 0.6666], ["O", 0.981, 0.5018, 0.9621], ["O", 0.5586, 0.2014, 0.8071], ["N", 0.9919, 0.9945, 0.9567], ["Dy", 0.4225, 0.4443, 0.7581], ["O", 0.6145, 0.7473, 0.6774], ["Dy", 0.6859, 0.887, 0.7642], ["Dy", 0.6354, 0.6297, 0.8133], ["Dy", 0.2432, 0.6887, 0.7629], ["N", 0.3507, 0.6495, 0.9571], ["N", 0.4122, 0.6208, 0.8406], ["O", 0.1568, 0.2076, 0.9069], ["O", 0.9049, 0.0154, 0.8574], ["N", 0.0121, 0.506, 0.6236], ["Dy", 0.9523, 0.3014, 0.645], ["O", 0.7233, 0.7537, 0.8864], ["O", 0.7768, 0.1471, 0.6196], ["O", 0.1507, 0.3403, 0.962], ["O", 0.978, 0.6791, 0.8613], ["Dy", 0.5724, 0.13, 0.7656], ["N", 0.7919, 0.1885, 0.959], ["Al", 0.7446, 0.9209, 0.8767], ["O", 0.6849, 0.8448, 0.8077], ["Dy", 0.1899, 0.4504, 0.7107], ["O", 0.5242, 0.4585, 0.9082], ["N", 0.1462, 0.995, 0.8153], ["O", 0.1332, 0.052, 0.6479], ["Dy", 0.8327, 0.5777, 0.7619], ["Dy", 0.6077, 0.9807, 0.9389], ["O", 0.788, 0.3871, 0.6627], ["O", 0.2517, 0.9642, 0.7026], ["Dy", 0.8325, 0.11, 0.8261], ["Dy", 0.2527, 0.2898, 0.6513], ["Dy", 0.7404, 0.3874, 0.8247], ["O", 0.6851, 0.377, 0.9649], ["O", 0.1853, 0.4599, 0.6656], ["Dy", 0.2236, 0.6664, 0.6472], ["Dy", 0.9366, 0.2527, 0.7607], ["O", 0.3696, 0.2105, 0.8566], ["N", 0.4788, 0.1423, 0.6118], ["N", 0.4496, 0.4248, 0.623], ["N", 0.4681, 0.8841, 0.7583], ["N", 0.1811, 0.9631, 0.8903], ["O", 0.638, 0.4909, 0.8489], ["O", 0.2241, 0.6832, 0.7148], ["O", 0.7815, 0.3532, 0.7583], ["Dy", 0.8106, 0.8317, 0.931], ["O", 0.5567, 0.159, 0.719], ["Dy", 0.6717, 0.6427, 0.7098], ["Dy", 0.1882, 0.0333, 0.9353], ["O", 0.3842, 0.671, 0.6203], ["Dy", 0.654, 0.9704, 0.6506], ["Al", 0.9, 0.5482, 0.644], ["O", 0.1828, 0.7071, 0.899], ["Dy", 0.368, 0.2002, 0.8102], ["N", 0.7896, 0.6151, 0.6281], ["Al", 0.0703, 0.7761, 0.8914], ["Dy", 0.3401, 0.4527, 0.9375], ["Dy", 0.7647, 0.5766, 0.8877], ["Dy", 0.3586, 0.1973, 0.7128], ["O", 0.7424, 0.1028, 0.7823], ["N", 0.2344, 0.4767, 0.7597], ["O", 0.7712, 0.392, 0.9134], ["Dy", 0.393, 0.0229, 0.8736], ["O", 0.9214, 0.8469, 0.6922], ["Dy", 0.5394, 0.2881, 0.9294], ["N", 0.3567, 0.2278, 0.9577], ["Dy", 0.2189, 0.4395, 0.8091], ["Dy", 0.2236, 0.6201, 0.8621], ["Dy", 0.0564, 0.7567, 0.7099], ["Al", 0.8236, 0.3674, 0.9477], ["Dy", 0.5851, 0.3408, 0.6382], ["O", 0.7092, 0.8516, 0.6206], ["O", 0.1982, 0.8595, 0.9607], ["Dy", 0.0761, 0.7644, 0.8206], ["O", 0.175, 0.3247, 0.8531], ["N", 0.7765, 0.0042, 0.912], ["Dy", 0.9675, 0.8387, 0.6476], ["N", 0.9107, 0.0395, 0.7462], ["O", 0.1806, 0.238, 0.6985], ["N", 0.5305, 0.0972, 0.9108], ["O", 0.9332, 0.7248, 0.9165], ["O", 0.3004, 0.8329, 0.8452], ["Dy", 0.1728, 0.6667, 0.9422], ["Dy", 0.1249, 0.0806, 0.8603], ["Dy", 0.3227, 0.0134, 0.6488], ["O", 0.9821, 0.3177, 0.9032], ["O", 0.8304, 0.1126, 0.6755], ["N", 0.8452, 0.2995, 0.8455], ["Dy", 0.563, 0.648, 0.6377]]}, "structure_after_r2scan": {"lattice_angstrom": [[9.567, 5.524, 0.0], [-9.567, 5.524, 0.0], [0.0, 0.0, 48.159]], "sites_fractional": [["Ga", 0.0021, 0.4981, 0.5854], ["Ga", 0.1659, 0.8278, 0.5841], ["Ga", 0.0045, 0.9996, 0.5767], ["Ga", 0.1602, 0.3268, 0.584], ["Ga", 0.3405, 0.6664, 0.583], ["Ga", 0.3517, 0.1634, 0.5831], ["Ga", 0.4849, 0.4817, 0.5847], ["Ga", 0.6716, 0.837, 0.5823], ["Ga", 0.4982, 0.0147, 0.5832], ["Ga", 0.6551, 0.316, 0.5783], ["Ga", 0.8167, 0.6484, 0.5885], ["Ga", 0.8299, 0.1646, 0.583], ["N", 0.1696, 0.6646, 0.5701], ["N", 0.3245, 0.9896, 0.5677], ["N", 0.1767, 0.1648, 0.5707], ["N", 0.3268, 0.493, 0.5696], ["N", 0.5047, 0.8428, 0.5708], ["N", 0.499, 0.3324, 0.5666], ["N", 0.658, 0.6593, 0.5715], ["N", 0.8386, 0.0023, 0.5688], ["N", 0.6682, 0.1605, 0.5665], ["N", 0.8282, 0.4919, 0.571], ["N", 0.9914, 0.8227, 0.5722], ["N", 0.9968, 0.3298, 0.5695], ["Ga", 0.1674, 0.6662, 0.5297], ["Ga", 0.3322, 0.9985, 0.5283], ["Ga", 0.1704, 0.1689, 0.5289], ["Ga", 0.3327, 0.4991, 0.5293], ["Ga", 0.5002, 0.8354, 0.5297], ["Ga", 0.4995, 0.3341, 0.5274], ["Ga", 0.6654, 0.6644, 0.5303], ["Ga", 0.8326, 0.0008, 0.5281], ["Ga", 0.6669, 0.1653, 0.5273], ["Ga", 0.8336, 0.4996, 0.5298], ["Ga", 0.9987, 0.8295, 0.5294], ["Ga", 0.9996, 0.3336, 0.5294], ["N", 0.0, 0.5, 0.5154], ["N", 0.1667, 0.8333, 0.5154], ["N", 0.0, 0.0, 0.5154], ["N", 0.1667, 0.3333, 0.5154], ["N", 0.3333, 0.6667, 0.5154], ["N", 0.3333, 0.1667, 0.5154], ["N", 0.5, 0.5, 0.5154], ["N", 0.6667, 0.8333, 0.5154], ["N", 0.5, 0.0, 0.5154], ["N", 0.6667, 0.3333, 0.5154], ["N", 0.8333, 0.6667, 0.5154], ["N", 0.8333, 0.1667, 0.5154], ["Ga", 0.0, 0.5, 0.4747], ["Ga", 0.1667, 0.8333, 0.4747], ["Ga", 0.0, 0.0, 0.4747], ["Ga", 0.1667, 0.3333, 0.4747], ["Ga", 0.3333, 0.6667, 0.4747], ["Ga", 0.3333, 0.1667, 0.4747], ["Ga", 0.5, 0.5, 0.4747], ["Ga", 0.6667, 0.8333, 0.4747], ["Ga", 0.5, 0.0, 0.4747], ["Ga", 0.6667, 0.3333, 0.4747], ["Ga", 0.8333, 0.6667, 0.4747], ["Ga", 0.8333, 0.1667, 0.4747], ["N", 0.1667, 0.6667, 0.4614], ["N", 0.3333, 1.0, 0.4614], ["N", 0.1667, 0.1667, 0.4614], ["N", 0.3333, 0.5, 0.4614], ["N", 0.5, 0.8333, 0.4614], ["N", 0.5, 0.3333, 0.4614], ["N", 0.6667, 0.6667, 0.4614], ["N", 0.8333, 1.0, 0.4614], ["N", 0.6667, 0.1667, 0.4614], ["N", 0.8333, 0.5, 0.4614], ["N", 0.0, 0.8333, 0.4614], ["N", 1.0, 0.3333, 0.4614], ["Ga", 0.1667, 0.6667, 0.4208], ["Ga", 0.3333, 1.0, 0.4208], ["Ga", 0.1667, 0.1667, 0.4208], ["Ga", 0.3333, 0.5, 0.4208], ["Ga", 0.5, 0.8333, 0.4208], ["Ga", 0.5, 0.3333, 0.4208], ["Ga", 0.6667, 0.6667, 0.4208], ["Ga", 0.8333, 1.0, 0.4208], ["Ga", 0.6667, 0.1667, 0.4208], ["Ga", 0.8333, 0.5, 0.4208], ["Ga", 0.0, 0.8333, 0.4208], ["Ga", 1.0, 0.3333, 0.4208], ["N", 0.0, 0.5, 0.4075], ["N", 0.1667, 0.8333, 0.4075], ["N", 0.0, 0.0, 0.4075], ["N", 0.1667, 0.3333, 0.4075], ["N", 0.3333, 0.6667, 0.4075], ["N", 0.3333, 0.1667, 0.4075], ["N", 0.5, 0.5, 0.4075], ["N", 0.6667, 0.8333, 0.4075], ["N", 0.5, 0.0, 0.4075], ["N", 0.6667, 0.3333, 0.4075], ["N", 0.8333, 0.6667, 0.4075], ["N", 0.8333, 0.1667, 0.4075], ["Ga", 0.0, 0.5, 0.3669], ["Ga", 0.1667, 0.8333, 0.3669], ["Ga", 0.0, 0.0, 0.3669], ["Ga", 0.1667, 0.3333, 0.3669], ["Ga", 0.3333, 0.6667, 0.3669], ["Ga", 0.3333, 0.1667, 0.3669], ["Ga", 0.5, 0.5, 0.3669], ["Ga", 0.6667, 0.8333, 0.3669], ["Ga", 0.5, 0.0, 0.3669], ["Ga", 0.6667, 0.3333, 0.3669], ["Ga", 0.8333, 0.6667, 0.3669], ["Ga", 0.8333, 0.1667, 0.3669], ["N", 0.1667, 0.6667, 0.3536], ["N", 0.3333, 1.0, 0.3536], ["N", 0.1667, 0.1667, 0.3536], ["N", 0.3333, 0.5, 0.3536], ["N", 0.5, 0.8333, 0.3536], ["N", 0.5, 0.3333, 0.3536], ["N", 0.6667, 0.6667, 0.3536], ["N", 0.8333, 1.0, 0.3536], ["N", 0.6667, 0.1667, 0.3536], ["N", 0.8333, 0.5, 0.3536], ["N", 0.0, 0.8333, 0.3536], ["N", 1.0, 0.3333, 0.3536], ["H", 0.3333, 1.0, 0.3324], ["H", 0.1667, 0.1667, 0.3324], ["H", 0.3333, 0.5, 0.3324], ["H", 0.5, 0.8333, 0.3324], ["H", 0.6667, 0.6667, 0.3324], ["H", 0.6667, 0.1667, 0.3324], ["H", 0.8333, 0.5, 0.3324], ["H", 0.0, 0.8333, 0.3324], ["H", 1.0, 0.3333, 0.3324], ["Ga", 0.0036, 0.5026, 0.0002], ["Ga", 0.1732, 0.8408, 0.9981], ["Ga", 0.0008, 0.0053, 0.9947], ["Ga", 0.163, 0.3329, 0.9993], ["Ga", 0.3403, 0.6655, 0.9947], ["Ga", 0.3369, 0.183, 0.9951], ["Ga", 0.4984, 0.4997, 0.0059], ["Ga", 0.6712, 0.8399, 0.9982], ["Ga", 0.4978, 0.0033, 0.0072], ["Ga", 0.6665, 0.3387, 0.0011], ["Ga", 0.8379, 0.6686, 0.0068], ["Ga", 0.8297, 0.1734, 0.9967], ["N", 0.1727, 0.6717, 0.0116], ["N", 0.3336, 0.0102, 0.0128], ["N", 0.1663, 0.1675, 0.0123], ["N", 0.3327, 0.5006, 0.0136], ["N", 0.5015, 0.8353, 0.0125], ["N", 0.5022, 0.3366, 0.0146], ["N", 0.6686, 0.6698, 0.0129], ["N", 0.8352, 0.0069, 0.0118], ["N", 0.6654, 0.1715, 0.0141], ["N", 0.837, 0.5025, 0.0148], ["N", 0.0037, 0.8384, 0.0122], ["N", 0.9975, 0.3348, 0.0134], ["Ga", 0.168, 0.6675, 0.0524], ["Ga", 0.3314, 0.002, 0.0537], ["Ga", 0.1664, 0.1665, 0.0524], ["Ga", 0.3306, 0.4996, 0.0541], ["Ga", 0.4996, 0.8313, 0.0537], ["Ga", 0.4991, 0.3313, 0.0546], ["Ga", 0.6666, 0.6682, 0.0549], ["Ga", 0.8353, 0.0025, 0.0522], ["Ga", 0.669, 0.1683, 0.0545], ["Ga", 0.8345, 0.499, 0.055], ["Ga", 0.0032, 0.8374, 0.0536], ["Ga", 0.9995, 0.3328, 0.0533], ["N", 0.0, 0.5, 0.0672], ["N", 0.1667, 0.8333, 0.0672], ["N", 0.0, 0.0, 0.0672], ["N", 0.1667, 0.3333, 0.0672], ["N", 0.3333, 0.6667, 0.0672], ["N", 0.3333, 0.1667, 0.0672], ["N", 0.5, 0.5, 0.0672], ["N", 0.6667, 0.8333, 0.0672], ["N", 0.5, 0.0, 0.0672], ["N", 0.6667, 0.3333, 0.0672], ["N", 0.8333, 0.6667, 0.0672], ["N", 0.8333, 0.1667, 0.0672], ["Ga", 0.0, 0.5, 0.1079], ["Ga", 0.1667, 0.8333, 0.1079], ["Ga", 0.0, 0.0, 0.1079], ["Ga", 0.1667, 0.3333, 0.1079], ["Ga", 0.3333, 0.6667, 0.1079], ["Ga", 0.3333, 0.1667, 0.1079], ["Ga", 0.5, 0.5, 0.1079], ["Ga", 0.6667, 0.8333, 0.1079], ["Ga", 0.5, 0.0, 0.1079], ["Ga", 0.6667, 0.3333, 0.1079], ["Ga", 0.8333, 0.6667, 0.1079], ["Ga", 0.8333, 0.1667, 0.1079], ["N", 0.1667, 0.6667, 0.1212], ["N", 0.3333, 1.0, 0.1212], ["N", 0.1667, 0.1667, 0.1212], ["N", 0.3333, 0.5, 0.1212], ["N", 0.5, 0.8333, 0.1212], ["N", 0.5, 0.3333, 0.1212], ["N", 0.6667, 0.6667, 0.1212], ["N", 0.8333, 1.0, 0.1212], ["N", 0.6667, 0.1667, 0.1212], ["N", 0.8333, 0.5, 0.1212], ["N", 0.0, 0.8333, 0.1212], ["N", 1.0, 0.3333, 0.1212], ["Ga", 0.1667, 0.6667, 0.1618], ["Ga", 0.3333, 1.0, 0.1618], ["Ga", 0.1667, 0.1667, 0.1618], ["Ga", 0.3333, 0.5, 0.1618], ["Ga", 0.5, 0.8333, 0.1618], ["Ga", 0.5, 0.3333, 0.1618], ["Ga", 0.6667, 0.6667, 0.1618], ["Ga", 0.8333, 1.0, 0.1618], ["Ga", 0.6667, 0.1667, 0.1618], ["Ga", 0.8333, 0.5, 0.1618], ["Ga", 0.0, 0.8333, 0.1618], ["Ga", 1.0, 0.3333, 0.1618], ["N", 0.0, 0.5, 0.1751], ["N", 0.1667, 0.8333, 0.1751], ["N", 0.0, 0.0, 0.1751], ["N", 0.1667, 0.3333, 0.1751], ["N", 0.3333, 0.6667, 0.1751], ["N", 0.3333, 0.1667, 0.1751], ["N", 0.5, 0.5, 0.1751], ["N", 0.6667, 0.8333, 0.1751], ["N", 0.5, 0.0, 0.1751], ["N", 0.6667, 0.3333, 0.1751], ["N", 0.8333, 0.6667, 0.1751], ["N", 0.8333, 0.1667, 0.1751], ["Ga", 0.0, 0.5, 0.2157], ["Ga", 0.1667, 0.8333, 0.2157], ["Ga", 0.0, 0.0, 0.2157], ["Ga", 0.1667, 0.3333, 0.2157], ["Ga", 0.3333, 0.6667, 0.2157], ["Ga", 0.3333, 0.1667, 0.2157], ["Ga", 0.5, 0.5, 0.2157], ["Ga", 0.6667, 0.8333, 0.2157], ["Ga", 0.5, 0.0, 0.2157], ["Ga", 0.6667, 0.3333, 0.2157], ["Ga", 0.8333, 0.6667, 0.2157], ["Ga", 0.8333, 0.1667, 0.2157], ["N", 0.1667, 0.6667, 0.229], ["N", 0.3333, 1.0, 0.229], ["N", 0.1667, 0.1667, 0.229], ["N", 0.3333, 0.5, 0.229], ["N", 0.5, 0.8333, 0.229], ["N", 0.5, 0.3333, 0.229], ["N", 0.6667, 0.6667, 0.229], ["N", 0.8333, 1.0, 0.229], ["N", 0.6667, 0.1667, 0.229], ["N", 0.8333, 0.5, 0.229], ["N", 0.0, 0.8333, 0.229], ["N", 1.0, 0.3333, 0.229], ["H", 0.3333, 1.0, 0.2502], ["H", 0.1667, 0.1667, 0.2502], ["H", 0.3333, 0.5, 0.2502], ["H", 0.5, 0.8333, 0.2502], ["H", 0.6667, 0.6667, 0.2502], ["H", 0.6667, 0.1667, 0.2502], ["H", 0.8333, 0.5, 0.2502], ["H", 0.0, 0.8333, 0.2502], ["H", 1.0, 0.3333, 0.2502], ["Dy", 0.7728, 0.2103, 0.8861], ["Dy", 0.1052, 0.0725, 0.7749], ["O", 0.6701, 0.8296, 0.9609], ["Dy", 0.7773, 0.3527, 0.7104], ["N", 0.334, 0.2045, 0.7607], ["Dy", 0.4349, 0.4464, 0.8654], ["O", 0.179, 0.8443, 0.6225], ["N", 0.6509, 0.9909, 0.857], ["Dy", 0.4275, 0.9158, 0.7086], ["Dy", 0.985, 0.0686, 0.701], ["O", 0.9697, 0.3466, 0.7174], ["N", 0.4437, 0.9056, 0.6629], ["O", 0.442, 0.4337, 0.8034], ["O", 0.1102, 0.2771, 0.6202], ["O", 0.518, 0.4438, 0.714], ["O", 0.8444, 0.576, 0.716], ["Dy", 0.9804, 0.1778, 0.9365], ["O", 0.4283, 0.2371, 0.6668], ["O", 0.8526, 0.6187, 0.8068], ["O", 0.2859, 0.4994, 0.8951], ["Al", 0.1401, 0.3325, 0.887], ["O", 0.0602, 0.2285, 0.7957], ["O", 0.0738, 0.7394, 0.758], ["N", 0.6747, 0.6589, 0.7586], ["Dy", 0.5069, 0.8474, 0.8262], ["O", 0.1788, 0.6173, 0.8083], ["O", 0.0354, 0.688, 0.6666], ["O", 0.9852, 0.5047, 0.9619], ["O", 0.561, 0.1936, 0.8074], ["N", 0.9982, 0.9952, 0.956], ["Dy", 0.4418, 0.4521, 0.757], ["O", 0.6286, 0.7559, 0.6777], ["Dy", 0.6998, 0.892, 0.7636], ["Dy", 0.6476, 0.6379, 0.8132], ["Dy", 0.2608, 0.6985, 0.7627], ["N", 0.3517, 0.6458, 0.9568], ["N", 0.429, 0.6271, 0.8392], ["O", 0.1741, 0.2215, 0.9082], ["O", 0.9197, 0.0298, 0.8581], ["N", 0.0202, 0.511, 0.6237], ["Dy", 0.9628, 0.3068, 0.6459], ["O", 0.7399, 0.7603, 0.8851], ["O", 0.7872, 0.1522, 0.6203], ["O", 0.1527, 0.3392, 0.962], ["O", 0.9908, 0.69, 0.8607], ["Dy", 0.5813, 0.1303, 0.7657], ["N", 0.7985, 0.1915, 0.9584], ["Al", 0.7569, 0.9267, 0.8762], ["O", 0.6989, 0.8543, 0.8072], ["Dy", 0.1905, 0.4577, 0.7112], ["O", 0.5314, 0.4624, 0.9075], ["N", 0.1584, 0.0008, 0.8152], ["O", 0.1405, 0.0588, 0.6497], ["Dy", 0.8492, 0.5893, 0.7627], ["Dy", 0.6171, 0.986, 0.938], ["O", 0.7966, 0.393, 0.6636], ["O", 0.266, 0.9716, 0.7006], ["Dy", 0.8412, 0.115, 0.8258], ["Dy", 0.2611, 0.2958, 0.6521], ["Dy", 0.7445, 0.3884, 0.822], ["O", 0.6902, 0.3801, 0.9644], ["O", 0.1951, 0.4671, 0.6656], ["Dy", 0.2316, 0.6724, 0.6481], ["Dy", 0.9448, 0.2533, 0.7605], ["O", 0.3817, 0.2166, 0.8562], ["N", 0.492, 0.1567, 0.6106], ["N", 0.4584, 0.4302, 0.6232], ["N", 0.4829, 0.8887, 0.7575], ["N", 0.1937, 0.9715, 0.8899], ["O", 0.649, 0.493, 0.8481], ["O", 0.2364, 0.6921, 0.7142], ["O", 0.783, 0.3612, 0.7597], ["Dy", 0.8166, 0.8317, 0.9303], ["O", 0.5652, 0.1599, 0.7192], ["Dy", 0.6965, 0.6557, 0.7101], ["Dy", 0.1972, 0.0372, 0.9348], ["O", 0.3847, 0.6708, 0.6201], ["Dy", 0.6707, 0.9744, 0.6517], ["Al", 0.908, 0.5515, 0.6445], ["O", 0.1933, 0.7115, 0.8981], ["Dy", 0.379, 0.207, 0.8094], ["N", 0.7986, 0.6197, 0.6284], ["Al", 0.084, 0.7842, 0.8908], ["Dy", 0.3413, 0.4475, 0.936], ["Dy", 0.7807, 0.5828, 0.8861], ["Dy", 0.3767, 0.205, 0.7132], ["O", 0.754, 0.1086, 0.7818], ["N", 0.2582, 0.491, 0.7584], ["O", 0.7798, 0.3959, 0.913], ["Dy", 0.4036, 0.0302, 0.8724], ["O", 0.935, 0.8499, 0.6925], ["Dy", 0.5475, 0.2934, 0.9282], ["N", 0.3658, 0.2343, 0.9577], ["Dy", 0.2368, 0.4485, 0.8076], ["Dy", 0.2386, 0.6256, 0.8612], ["Dy", 0.0715, 0.7626, 0.7105], ["Al", 0.8284, 0.3699, 0.9472], ["Dy", 0.5945, 0.3489, 0.6393], ["O", 0.7088, 0.8522, 0.62], ["O", 0.2036, 0.8607, 0.9605], ["Dy", 0.089, 0.7685, 0.82], ["O", 0.1893, 0.3273, 0.8521], ["N", 0.7838, 0.0051, 0.9119], ["Dy", 0.98, 0.8418, 0.6481], ["N", 0.9253, 0.0486, 0.7454], ["O", 0.2002, 0.2553, 0.6994], ["N", 0.5399, 0.102, 0.9101], ["O", 0.9472, 0.7307, 0.916], ["O", 0.3133, 0.8372, 0.8449], ["Dy", 0.1764, 0.6688, 0.9412], ["Dy", 0.1373, 0.0848, 0.8585], ["Dy", 0.3344, 0.021, 0.6494], ["O", 0.9908, 0.317, 0.9017], ["O", 0.8545, 0.1155, 0.6751], ["N", 0.8473, 0.3035, 0.8442], ["Dy", 0.5636, 0.653, 0.6385]]}, "definitions": "The barrier for holes is the channel's valence edge less the insulator's, and that for electrons is the insulator's conduction edge less the channel's. By our own rule, the glass's valence edge passes over one filled level for every 20 anions, which in oxides usually puts it 0.2 to 0.7 eV under the highest, and with nitrogen can put it further. Its conduction edge passes over up to as many empty levels that are spread over fewer than ten atoms.", "run_times": ["r²SCAN and HSE06 on the channel's crystal in our DFT code (4 atoms): 11 s on 16 vCPUs (Intel Xeon).", "melt, quench and vibrations of the glass with PET-MAD, 6 runs (99 atoms): 1,153 to 1,555 s each on 4 vCPUs (AMD EPYC).", "r²SCAN relaxation of the glass in our DFT code, 6 runs (99 atoms): 160 to 822 s each on 16 vCPUs (Intel Xeon).", "levels of the glass in our DFT code, once with HSE06 and twice with dielectric-dependent PBE0, 6 runs (99 atoms): 350 to 639 s each on 16 vCPUs (Intel Xeon).", "melt and quench of the insulator on the channel with PET-MAD, 10 runs (284 atoms): 993 to 1,616 s each on 16 vCPUs (AMD EPYC, Intel Xeon).", "r²SCAN relaxation of the stack in our DFT code, 10 runs (374 atoms): 540 to 2,486 s each on 16 vCPUs (Intel Xeon)."]}